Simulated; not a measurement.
{"formula": "SnO2", "space_group": "P4_2/mnm", "property": "the elastic constants, and the bulk, shear and Young's moduli, in a hybrid", "method": {"name": "small strains in a hybrid, starting from the crystal as relaxed in r²SCANh", "program": "dft", "run_in": "r²SCANh", "as_run": ["The DFT code strained the relaxed crystal in r²SCANh. Its stresses are corrected for a coarse k-mesh by runs of r²SCAN."], "in_general": "The crystal is strained slightly along each independent direction, in the hybrid that relaxed it and its own magnetic order. Each cell's atoms are relaxed on a coarse k-mesh, and r²SCAN's change of stress on a fine one corrects for that, except in a magnetic or correlated insulator, or where a strain nearly closes r²SCAN's gap. The moduli are Hill's means at 0 K. The DFT code relaxes the crystal and each strained cell's atoms, and gives the stresses. Our own scripts combine them and fit the constants."}, "notes": ["The DFT code strained the relaxed crystal in r²SCANh. Its stresses are corrected for a coarse k-mesh by runs of r²SCAN."], "structure": {"cell": {"a": 4.743, "c": 3.188}, "sites": [["Sn", "2a", 0, 0, 0], ["O", "4f", 0.3059, 0.3059, 0]], "relaxed_in": "r²SCANh", "starting_structure": "a measured one from the Crystallography Open Database"}, "values": {"bulk_modulus_in_GPa": 218, "shear_modulus_in_GPa": 103, "Young's_modulus_in_GPa": 266}, "notes_on_the_results": {"notes": ["Elastic constants in GPa (atoms relaxed under strains of about 1%, x along a and y in the plane of a and b): C₁₁ = 267, C₁₂ = 184, C₁₃ = 160, C₃₃ = 460, C₄₄ = 104, C₆₆ = 212.", "A polycrystal, by Hill's mean: bulk modulus 218 GPa, shear modulus 103 GPa, Young's modulus 266 GPa, Poisson's ratio 0.30.", "Held at the hybrid's lattice and not its own, and with its atoms relaxed, r²SCAN gives a bulk modulus of 219 GPa and a shear modulus of 99.4 GPa."]}, "run_times": {"this_calculation": ["r²SCAN relaxation in a fixed cell for the elastic constants, 5 runs (6 atoms, 250 k-points): from 6 s (3 steps) to 34 s (4 steps) on 4 vCPUs (AMD EPYC), summing to 91 s.", "r²SCANh relaxation in a fixed cell for the elastic constants, 4 runs (6 atoms, 64 k-points): from 53 s (2 steps) to 2.1 min (3 steps) on 16 vCPUs (AMD EPYC), summing to 5.2 min.", "r²SCAN single point for the elastic constants, 8 runs (6 atoms): from 2 s (64 k-points) to 5 s (250 k-points) on 4 vCPUs, summing to 26 s.", "Together these used 91 vCPU-minutes."]}}